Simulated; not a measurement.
{"formula": "BiScS2", "space_group": "P1", "property": "spin–orbit splittings at the band edges", "method": {"name": "r²SCAN with spin–orbit coupling", "program": "dft", "known_error": "In our tests on 11 semiconductors with no atom heavier than tellurium, r²SCAN's split-off energies were typically 5% under the measured ones (in Carrier and Wei, arXiv:cond-mat/0403409), while its gaps are usually too narrow, and its spin splittings have had only one test against measurement (Sakano et al., arXiv:1205.3005)."}, "notes": ["The bands, and so the gap, were made self-consistent with spin–orbit coupling, with no atom moved.", "The remaining notes are on the crystal's structure and ground state.", "Without spin–orbit coupling, the gap in r²SCAN+rVV10 of a compound of Pb, Bi or Po can be far wider than the real one, as it is in PbTe and Bi₂Te₃.", "With spin–orbit coupling a gap in r²SCAN+rVV10 is usually too narrow, so it needn't be nearer the real one than the gap without."], "structure": {"cell": {"a": 3.888, "b": 6.368, "c": 8.165, "alpha": 93.1, "beta": 96.23, "gamma": 90.58}, "sites": [["Bi", "1a", 0, 0, 0], ["Bi", "1a", 0.4846, 0.6393, 0.0018], ["Sc", "1a", 0.1082, 0.4348, 0.4988], ["Sc", "1a", 0.6086, 0.9429, 0.505], ["S", "1a", 0.0673, 0.082, 0.3263], ["S", "1a", 0.1505, 0.7876, 0.6719], ["S", "1a", 0.5751, 0.594, 0.3259], ["S", "1a", 0.6464, 0.2917, 0.6642]], "relaxed_in": "r²SCAN+rVV10", "starting_structure": "a calculated one from the Alexandria database"}, "values": {"r²SCAN_gap_without_the_coupling_eV": 0.39, "r²SCAN_gap_with_the_coupling_eV": 0.0}, "ground_state": {"method": "r²SCAN+rVV10", "program": "dft", "energy_above_hull_meV_per_atom": 54, "magnetic_order": "none"}, "notes_on_the_results": {"notes": ["With the coupling any gap is under 0.05 eV in this functional, so there are no band edges to tell of.", "HSE06 with the coupling keeps a gap, of 0.09 eV."]}, "run_times": {"this_property": ["r²SCAN single point, 2 runs (8 atoms): 9 s (48 k-points) and 22 s (192 k-points) on 4 vCPUs (AMD EPYC).", "r²SCAN single point with band energies (8 atoms, 108 k-points, bands at 336 k-points): 15 s on 16 vCPUs (AMD EPYC).", "r²SCAN single point with band energies, 2 runs (8 atoms, 108 k-points): 16 s (bands at 15 k-points) and 22 s (bands at 67 k-points) on 4 vCPUs (AMD EPYC).", "r²SCAN+SOC single point with band energies (8 atoms, 84 k-points, with a search for the band edges over many further k-points): 45 s on 16 vCPUs (AMD EPYC).", "Together these used 21 vCPU-minutes."]}}